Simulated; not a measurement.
{"formula": "Zr3N4", "space_group": "I-43d", "property": "vacancy", "of": {"defect": "Zr vacancy", "charge": 0}, "method": {"name": "r²SCAN supercell, relaxed in a fixed cell", "program": "dft", "known_error": "In 25 pure metals the vacancy's energy was 0.3 eV from the measured one on average and up to 1.1 eV off, and five vacancies other than O's in compounds with a gap were 0.2 to 1.1 eV too low; no alloy or metallic compound was checked, and of magnetic compounds only two oxides, whose O vacancies were 0.3 and 0.9 eV too high."}, "notes": ["It is in a supercell of 112 atoms that repeats every 11.7 Å.", "In the compound the chemical potential of Zr is at most its element's, and wherever it is lower, the vacancy costs less by as much.", "Only the neutral defect was calculated, though in a crystal with a gap a charged one may cost less.", "The remaining notes are on the crystal's structure and ground state.", "The measured crystal that matches it was made under high pressure, and may be only metastable at normal pressure.", "A real form can lie above another if it is made at high pressure or temperature. DFT can also misrank two forms, as r²SCAN puts rutile above anatase, and hcp Co above bcc."], "caution": "Some of these results are doubtful; see the notes after them.", "values": {"formation_energy_with_its_atom_put_in_its_element_eV": 8.53, "the_same_with_no_atom_moved_eV": 11.7, "element_as": "ω-Zr (space group P6/mmm, lower in r²SCAN than its usual form)", "change_of_net_moment_muB": 0.0}, "structure": {"cell": {"a": 6.776}, "sites": [["Zr", "12a", 0.375, 0, 0.25], ["N", "16c", 0.0647, 0.0647, 0.0647]], "relaxed_in": "r²SCAN", "starting_structure": "a measured one from the Crystallography Open Database"}, "ground_state": {"method": "r²SCAN", "program": "dft", "energy_above_hull_meV_per_atom": 61, "magnetic_order": "none"}, "notes_on_the_results": {"notes": ["Relaxing moves the nearest atoms: 8 N by 0.12 Å outwards on average.", "The crystal's gap in r²SCAN is 1.01 eV, and the vacancy leaves 4.0 holes in the valence band or near it. Electrons or holes crowd the band of so small a cell, and an estimate of that, 1.08 eV, has been taken off the energy. Even so, the vacancy's energy can lie 0.5 eV from a lone one's.", "Many real oxides, nitrides and halides trap a hole on one or two anions beside a cation's vacancy, and a functional without exact exchange tends to spread it. So such a vacancy's empty levels may lie much deeper in the gap, and nothing here shows that it is a shallow acceptor.", "A learned potential (PET-OMat) gave DFT its first guess. It also pushed the atoms around this vacancy to look for other minima, and the lowest that it reached in that way led DFT to a higher form. Eight further starting structures for DFT had a new bond or two between the vacancy's anions, or one anion moved into the empty site. Those gave no clearly lower form. Also relaxed: the same site from a pushed guess, 0.84 eV higher, but 0.24 eV lower without our estimates for crowded bands (its largest move is N's 1.06 Å and its shortest new contact is N–N at 1.27 Å); the same site from a starting structure with bonded anions, 0.98 eV higher (its largest move is N's 1.96 Å and its shortest new contact is N–N at 1.46 Å); the same site from a starting structure with bonded anions, 1.22 eV higher (its largest move is N's 0.73 Å and its shortest new contact is N–N at 1.27 Å); the same site from a starting structure with an anion in the empty site, 1.23 eV higher; the same site from a starting structure with bonded anions, 1.34 eV higher; the same site from a starting structure with bonded anions, 1.60 eV higher; the same site from a starting structure with an anion in the empty site, 1.79 eV higher; the same site from a starting structure with bonded anions, 2.39 eV higher.", "The remaining notes are on the crystal's structure and ground state.", "The crystal lies 61 meV per atom above another structure of this formula, one from the Materials Project in space group Pnma.", "At its size, the gap in r²SCAN is typically 20 to 40% too narrow, by our tests, and can be under half the real one."]}, "run_times": {"this_property": ["The learned potential PET-OMat, relaxations of a supercell with a vacancy (111 atoms, 1 defect position): 37 s on 16 vCPUs (Intel Xeon).", "r²SCAN relaxation in a fixed cell, 11 runs (2×2×2 k-mesh): from 27 s (111 atoms, 4 steps) to 3.0 min (111 atoms, 18 steps) on 16 vCPUs (AMD EPYC), summing to 16 min.", "r²SCAN single point, 23 runs (111 atoms): from 23 s (2×2×2 k-mesh) to 1.8 min (3×3×3 k-mesh) on 16 vCPUs, summing to 25 min.", "r²SCAN single point (14 atoms, 6×6×6 k-mesh): 8 s on 4 vCPUs (AMD EPYC).", "r²SCAN single point, 3 runs: from 8 s (14 atoms, 4×4×4 k-mesh) to 4.4 min (111 atoms, 2×2×2 k-mesh, spin-polarised) on 4 vCPUs, summing to 7.4 min.", "Together these used 12 vCPU-hours.", "Its runs, timed or not, include those on the perfect crystal, but not any shared ones behind its element's energy."]}}